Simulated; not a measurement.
{"formula": "Bi2MgO4", "space_group": "C2/m", "property": "Seebeck coefficient against doping and temperature", "of": {"carriers": "electrons"}, "method": {"name": "Boltzmann equation at a constant relaxation time, on r²SCAN's bands with spin–orbit coupling", "program": "The DFT code and BoltzTraP2 26.3.1", "known_error": "In our only tests with gaps over 1 eV in r²SCAN, on three oxides and TiCoSb, whose gaps reach 2.2 eV, it fell short of all 14 measured coefficients, typically by a third."}, "notes": ["BoltzTraP2 interpolated the bands from 342 k-points that symmetry leaves distinct, and misses further points near the edges by about 1 meV.", "Each mass is that of one parabolic band with as many electrons and the same conductivity or Seebeck coefficient.", "The values without an axis are for grains of all orientations side by side. In so low a symmetry the axes are the conductivity's principal ones, which are found anew at each doping and temperature.", "While one sign of carrier conducts, the coefficient depends on how the relaxation time changes with energy, and not on its length. The second set of values has scattering in proportion to the density of states, which in doped crystals missed measurements by more, nearly always falling short, and sometimes had the wrong sign.", "Doping only moves the Fermi level in the static crystal's bands, which is crude at 10²¹ per cm³. Phonon drag and polarons are left out, and whether the crystal can be so doped or so heated isn't calculated."], "caution": "Some of these results are doubtful; see the notes after them.", "structure": {"cell": {"a": 10.306, "b": 3.365, "c": 6.701, "beta": 115.17}, "sites": [["Bi", "4i", 0.2051, 0, 0.2265], ["Mg", "2c", 0, 0, 0.5], ["O", "4i", 0.1679, 0, 0.8056], ["O", "4i", 0.3779, 0, 0.5502]], "relaxed_in": "r²SCAN", "starting_structure": "a calculated one from the Materials Project"}, "values": {"net_doping_per_cm3": [1e+18, 1e+19, 1e+20, 1e+21], "seebeck_coefficient_microvolt_per_K": {"300 K": [-432, -239, -84, null], "600 K": [-523, -327, -147, -55], "900 K": [-579, -382, -195, -82]}, "seebeck_coefficient_with_scattering_by_density_of_states_microvolt_per_K": {"300 K": [-381, -194, -55, null], "600 K": [-472, -277, -105, 12], "900 K": [-524, -327, -142, -1]}, "seebeck_coefficient_by_axis_microvolt_per_K": {"best conducting": {"300 K": [-432, -239, -83, null], "600 K": [-522, -325, -145, -52], "900 K": [-577, -379, -192, -77]}, "second": {"300 K": [-432, -240, -84, null], "600 K": [-524, -328, -148, -55], "900 K": [-580, -383, -197, -82]}, "third": {"300 K": [-431, -238, -84, null], "600 K": [-524, -328, -149, -68], "900 K": [-585, -388, -203, -99]}}, "conductivity_over_relaxation_time_1e18_per_ohm_m_s": {"300 K": [0.053, 0.53, 5.1, null], "600 K": [0.051, 0.51, 5.0, 40], "900 K": [0.049, 0.49, 4.8, 39]}, "conductivity_over_relaxation_time_by_axis_1e18_per_ohm_m_s": {"best conducting": {"300 K": [0.076, 0.76, 7.3, null], "600 K": [0.073, 0.73, 7.0, 54], "900 K": [0.07, 0.69, 6.7, 52]}, "second": {"300 K": [0.066, 0.66, 6.4, null], "600 K": [0.064, 0.64, 6.2, 51], "900 K": [0.062, 0.62, 6.0, 50]}, "third": {"300 K": [0.017, 0.17, 1.6, null], "600 K": [0.017, 0.17, 1.6, 15], "900 K": [0.016, 0.16, 1.6, 15]}}, "fermi_level_above_the_conduction_band_bottom_eV": {"300 K": [-0.06, 0.0, 0.12, null], "600 K": [-0.18, -0.06, 0.1, 0.48], "900 K": [-0.33, -0.15, 0.07, 0.46]}, "conductivity_mass_in_electron_masses": {"300 K": [0.53, 0.53, 0.55, null], "600 K": [0.55, 0.55, 0.57, 0.7], "900 K": [0.57, 0.57, 0.59, 0.72]}, "seebeck_mass_in_electron_masses": {"300 K": [0.62, 0.62, 0.63, null], "600 K": [0.63, 0.63, 0.64, 0.94], "900 K": [0.65, 0.65, 0.66, 0.96]}, "highest_power_factor_over_relaxation_time_1e10_W_per_m_K2_s": {"300 K": 3.9, "600 K": 12, "900 K": 26}, "doping_at_that_power_factor_per_cm3": {"300 K": 4e+19, "600 K": 1e+21, "900 K": 1e+21}, "seebeck_coefficient_at_that_power_factor_microvolt_per_K": {"300 K": -132, "600 K": -55, "900 K": -82}, "with_a_coefficient_of_at_least_100_microvolt_per_K": {"highest_power_factor_over_relaxation_time_1e10_W_per_m_K2_s": {"600 K": 11, "900 K": 22}, "doping_at_that_power_factor_per_cm3": {"600 K": 1e+20, "900 K": 5e+20}, "seebeck_coefficient_at_that_power_factor_microvolt_per_K": {"600 K": -132, "900 K": -100}}, "gap_of_these_bands_eV": 2.49}, "ground_state": {"method": "r²SCAN", "program": "dft", "energy_above_hull_meV_per_atom": 49, "magnetic_order": "none"}, "notes_on_the_results": {"notes": ["The bands have a gap of 2.49 eV, against a gap of 2.57 eV without spin–orbit coupling.", "Within 0.3 eV of their bottom, the conduction bands have minima at the zone-boundary point k = (1, 0, 0) (one valley). Here k is in the reciprocal axes of the conventional cell. Valleys with a barrier of under 15 meV between them count as one.", "A null Seebeck coefficient at one doping is where the Fermi level would lie over 0.5 eV beyond the gap, which wasn't calculated.", "The highest power factor is sought among the dopings of 10¹⁷ to 10²¹ per cm³ that give the coefficient the carriers' own sign, and leave the Fermi level within 0.5 eV of the gap. At 600 and 900 K it is still rising at one of those limits. At 600 and 900 K its coefficient is under 100 μV/K in size, so the carriers' own conduction of heat would leave a poor thermoelectric.", "The remaining notes are on the crystal's structure and ground state.", "The crystal's relaxation began in space group C2/m with 14 atoms in the primitive cell, and ended within 0.03 Å of a smaller cell in that group.", "Another structure of this formula, one built by analogy with a form of MgSb₂O₄, in space group P4_2/mbc, lies 39 meV per atom below the crystal.", "Without spin–orbit coupling, a wide gap in r²SCAN of an oxide of Bi is typically within about 10% of the measured edge of absorption."]}, "run_times": {"this_property": ["r²SCAN+SOC single point with band energies, 3 runs (7 atoms, 108 k-points): from 8 s (bands at 53 k-points) to 14 s (bands at 201 k-points) on 16 vCPUs (AMD EPYC), summing to 34 s.", "BoltzTraP2, band interpolation and Boltzmann transport (7 atoms, 6 bands, 342 irreducible k-points): 9 s on 4 vCPUs (Intel Xeon).", "BoltzTraP2, band interpolation and search for valleys (7 atoms, 6 bands, 342 irreducible k-points): 6 s on 4 vCPUs (Intel Xeon).", "Together these used 10 vCPU-minutes."]}}